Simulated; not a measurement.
{"formula": "Ti2NiB2", "space_group": "Cmmm", "property": "magnetic moments under pressure", "method": {"name": "r²SCAN, from cells of slightly less and more volume with the shape and atoms relaxed, at 0 K", "program": "dft", "known_error": "In our tests of r²SCAN on three strongly magnetic metals, the net moment's fall with pressure was within 12% of the measured one in two of them, but three times too small in YFe₂, and in 29 crystals whose d ln m/d ln V was 1 or more, another meta-GGA found no magnetic order in half, and typically differed by a factor of two in the rest."}, "caution": "The crystal's structure or ground state is in some doubt; see the notes after the results.", "structure": {"cell": {"a": 2.998, "b": 10.703, "c": 3.261}, "sites": [["Ti", "4i", 0, 0.1368, 0], ["Ni", "2c", 0.5, 0, 0.5], ["B", "4j", 0, 0.2941, 0.5]], "relaxed_in": "r²SCAN", "starting_structure": "a calculated one, made by putting other elements into a structure from the Materials Project or the Crystallography Open Database and relaxing it with the learned potential PET-OMat"}, "values": {"log_moment_slope_with_log_volume": 8.86, "hydrostatic_bulk_modulus_GPa": 212}, "ground_state": {"method": "r²SCAN", "program": "dft", "energy_above_hull_meV_per_atom": 24, "magnetic_order": "antiferromagnetic", "kind_of_order_is_decided_in_this_method": false}, "notes_on_the_results": {"notes": ["With 2% less and more volume (steps of 0.02 in ln V), and the shape and atoms relaxed, in the same magnetic order, the pressure changes by +4.43 and −4.07 GPa, which is a bulk modulus of 212 GPa. Each 1% of volume changes a by 0.30%, b by 0.36% and c by 0.34%.", "The integral of the spin density's size, which is 0.08 μB per atom, changes by −19.35% when squeezed and by +16.08% when stretched, so d ln m/d ln V is 8.86.", "The remaining notes are on the crystal's structure and ground state.", "The magnetic order is undecided, since the lowest states are too close to rank with confidence. Only some starts reach its moments, and DFT often gives such a metal moments that the real one lacks, so this one's may not be real."]}, "run_times": {"this_property": ["r²SCAN relaxation in a fixed cell, 7 runs (10 atoms, 847 k-points, spin-polarised): from 21 s (1 step) to 48 s (3 steps) on 16 vCPUs, summing to 4.2 min."]}}